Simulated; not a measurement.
{"formula": "Ca2Cu4SnGe3", "space_group": "P-4m2", "property": "Bader charges", "method": {"name": "r²SCAN, with Bader's analysis of the density", "program": "our DFT code", "known_error": "In our tests on over 100 crystals, our DFT code's and VASP's mean charges of an element differed by 0.01 e in the median, and by about 0.3 e at most, in perchlorates, where our DFT code's match a calculation with all the electrons."}, "notes": ["Sites are numbered by element in the order of the structure's list, and are given only where an element's atoms differ by 0.05 e or more.", "A Bader charge is not an oxidation state: in a salt it's usually smaller, and in an alloy it also counts how the atoms share the space.", "Our own script averages the atoms' charges, and gives any maximum of the density on a bond between two like atoms of a non-metal or metalloid to those atoms.", "Electrons between the atoms, as in an electride, count as an atom's unless the density has a maximum there.", "The values leave out spin–orbit coupling."], "structure": {"cell": {"a": 4.176, "c": 10.411}, "sites": [["Ca", "2g", 0, 0.5, 0.2331], ["Cu", "1a", 0, 0, 0], ["Cu", "1b", 0.5, 0.5, 0], ["Cu", "2g", 0, 0.5, 0.647], ["Sn", "1c", 0.5, 0.5, 0.5], ["Ge", "1d", 0, 0, 0.5], ["Ge", "2g", 0, 0.5, 0.8754]], "relaxed_in": "r²SCAN", "starting_structure": "a calculated one from the Alexandria database"}, "values": {"mean_charges_e": {"Ca": 1.41, "Cu": -0.3, "Sn": 0.01, "Ge": -0.54}, "charges_of_unlike_sites_e": {"Cu1": -0.19, "Cu2": -0.19, "Cu3": -0.42, "Ge1": -0.41, "Ge2": -0.6}, "mean_basin_volumes_Å3": {"Ca": 13.9, "Cu": 16.4, "Sn": 23.1, "Ge": 21.7}}, "ground_state": {"method": "r²SCAN", "program": "our DFT code", "energy_above_hull_meV_per_atom": 47, "magnetic_order": "none"}, "run_times": {"this_property": ["Our DFT code, r²SCAN single point with Bader charges (10 atoms, 486 k-points): 57 s on 4 vCPUs (AMD EPYC)."]}}